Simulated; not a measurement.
{"formula": "BeTe", "space_group": "F-43m", "property": "a calculation that gave no result", "of": {"calculation": "a search for hops in a learned potential", "settings": {"ion": "Te", "by": "interstitial"}}, "method": {"name": "a search for hops in a learned potential, for the crystal as relaxed in r²SCAN", "program": "UPET 0.3.1, and the DFT code"}, "notes": ["The remaining notes are on the crystal's structure and ground state.", "The gap in r²SCAN is typically 20 to 30% too narrow, by our tests.", "With spin–orbit coupling a gap in r²SCAN is usually too narrow, so it needn't be nearer the real one than the gap without."], "structure": {"cell": {"a": 5.658}, "sites": [["Be", "4a", 0, 0, 0], ["Te", "4c", 0.25, 0.25, 0.25]], "relaxed_in": "r²SCAN", "starting_structure": "a calculated one from the Materials Project"}, "ground_state": {"method": "r²SCAN", "program": "dft", "energy_above_hull_meV_per_atom": 0, "magnetic_order": "none"}, "notes_on_the_results": {"notes": ["No barrier is given for interstitial Te, since the learned potential PET-MAD lets the extra Te bond to another, as a neutral atom would and an ion wouldn't, so it may have missed the ion's own hops. So DFT had no sound path to calculate. The search ran in the learned potential PET-MAD, in a supercell of 54 atoms that repeats every 12.0 Å, with the crystal's lattice held. The interstitial and its saddles were then relaxed again in a cell of 324 atoms (20.8 Å), whose energies are given. The potential has no notion of charge. The interstitial can rest in several forms. Form A is a pair of Te atoms 2.64 Å apart that share one Te site. Form B, which is 0.02 eV higher, is at (0.03, 0.23, 0.53), with 1 Be at 2.21 Å and 2 Te at 2.76 Å. Energies are counted from the interstitial's lowest form. The interstitial's lowest hops are one from form A to form B, of 1.35 Å, with its saddle at 0.10 eV; one from form A to form A, in which 2 atoms move together, by 1.72 and 0.93 Å, at 0.11 eV (0.31 in the smaller cell). Of 11 candidate hops, 2 were followed to a saddle. As the potential relaxes them, without DFT, the hops that it followed to a saddle cross the crystal along ⟨110⟩ at 0.10 eV. That figure doesn't count as a value. As the potential relaxes it, a form of the interstitial has equivalent places 0.5 Å apart, which the search counts as one. No saddle was sought for the step between them, so if the path needs that step, the barrier may be higher. Every barrier, place, length and energy here, but the perfect crystal's, comes from structures that the learned potential relaxed and DFT didn't. In the supercell the potential has 0.10 eV for the saddle that limits its own easiest path, and on the same structures, with no atom moved, a second potential, PET-OMat, has 0.00 eV."]}, "run_times": {"this_calculation": ["The learned potential PET-MAD, relaxations and nudged elastic bands for an interstitial's hops (55 atoms, at least 2 paths, minima and saddles relaxed again with 325 atoms): 2.1 min on 16 vCPUs (AMD EPYC)."]}}